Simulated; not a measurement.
{"formula": "YMg3Al8", "space_group": "P3m1", "property": "orbital make-up of the electronic states", "method": {"name": "r²SCAN, with Löwdin's projections of the states", "program": "our DFT code", "known_error": "In our tests on 61 crystals, our DFT code and VASP agreed within 0.05 eV on a centre and 1 point on a share nine times in ten, but another choice of orbitals often changes a share by 10 to 60% of itself, and typically moves a centre by 0.1 eV, or by 0.3 for an early metal's d and 0.7 for a metal's p."}, "notes": ["Our DFT code projects the states on free atoms' orbitals, made orthogonal by Löwdin's method, and our own script averages over energy, so counts and shares are approximate.", "A shell's centre is the mean energy of the middle 80% of its filled states, over all its element's atoms, and its marks are the means around their 10% and 90% points. Its count includes its share of the bonds, so a formally empty shell has one too.", "Energies are from the Fermi level, and states are counted down to −17 eV. A shell may have gaps between its marks, so its centre is a mean and needn't be a level. Weight in a distant band can pull a mark far out, and the centre too.", "Densities of states are of both spins, and are converged to about 5%, except beside narrow peaks and in dips. Those at the Fermi level are averaged over about 0.1 eV, so beside a steep edge they take in its tail.", "The rest of the states lies in shells that aren't named, such as most elements' outer s, or in no orbital, as between the atoms. Most metals' empty p shells aren't projected on, so their neighbours' counts and shares take in part of that weight.", "The d shell of Y is wide enough to take in part of the neighbours' states, so its weight in the filled states and at the Fermi level can be too high."], "values": {"filled_shells": {"Y 4d": {"electrons_per_atom": 2.5, "centre_eV": -2.12, "lower_mark_eV": -5.8, "upper_mark_eV": -0.3}, "Al 3p": {"electrons_per_atom": 2.5, "centre_eV": -3.7, "lower_mark_eV": -7.6, "upper_mark_eV": -0.8}}, "states_at_the_fermi_level_per_eV_per_atom": 0.31, "mean_states_per_eV_per_atom_in_ranges_from_the_fermi_level": {"−1.5 to 0 eV": 0.38, "−0.3 to 0 eV": 0.35, "0 to 0.3 eV": 0.38, "0 to 1.5 eV": 0.44}, "shares_at_the_fermi_level_percent": {"Al 3p": 47, "Y 4d": 16, "the rest": 37}, "states_at_the_fermi_level_per_eV_per_atom_of_its_element": {"Y 4d": 0.6, "Al 3p": 0.22}}, "structure": {"cell": {"a": 5.482, "c": 8.667}, "sites": [["Y", "1a", 0, 0, 0], ["Mg", "1a", 0, 0, 0.377], ["Mg", "1b", "1/3", "2/3", 0.5005], ["Mg", "1b", "1/3", "2/3", 0.8662], ["Al", "1c", "2/3", "1/3", 0.4408], ["Al", "1c", "2/3", "1/3", 0.9359], ["Al", "3d", 0.496, 0.504, 0.187], ["Al", "3d", 0.8378, 0.1622, 0.6849]], "relaxed_in": "r²SCAN", "starting_structure": "a calculated one from the Alexandria database"}, "ground_state": {"method": "r²SCAN", "program": "our DFT code", "energy_above_hull_meV_per_atom": 5, "magnetic_order": "none"}, "notes_on_the_results": {"notes": ["Within 1.5 eV of the Fermi level the density of states, per eV and atom and averaged over about 0.1 eV, is highest (0.52) at +0.85 eV. Within 1.5 eV of the Fermi level it is lowest (0.29) at −1.35 eV."]}, "run_times": {"this_property": ["Our DFT code, r²SCAN single point with density of states (12 atoms, 256 k-points, 1,568-point k-mesh for the density of states): 19 s on 16 vCPUs (AMD EPYC)."]}}